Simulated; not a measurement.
{"formula": "BiOBr", "space_group": "P4/nmm", "property": "the electronic and static permittivities, Born charges and optical vibrations at Γ", "method": {"name": "the dielectric response, starting from the crystal as relaxed in revPBE+D3", "program": "our DFT code", "run_in": "revPBE+D3", "as_run": ["Our DFT code calculated the response to a field and the vibrations at Γ by perturbation theory in revPBE+D3, for the relaxed crystal. The k-mesh may be coarse for the vibrations. It wasn't refined further, since a small error in their forces would change the static permittivity by under 4%."], "by_quantity": ["birefringence: revPBE+D3, of the electrons alone, at long wavelengths; in size", "refractive index: revPBE+D3, of the electrons alone, at long wavelengths"], "in_general": "Perturbation theory gives the electronic permittivity and, except in most magnets, the Born charges. Where it can't take the ground state's functional, another stands in. Harmonic vibrations give the ions' part. Against measurements, r²SCAN's electronic permittivity was typically 5% off (HSE06's 2%), at worst 31% high or 66% low, and the top frequency 3%. Across 120 crystals, r²SCAN's static permittivity was typically 4% off below 20, and 21% above. Our DFT code gives the electrons' response and force constants. A repeat uses VASP. Our own scripts take slopes where runs give only forces or Berry phases, impose symmetry and sum rules, find the modes, and apply Gonze and Lee's formulas."}, "notes": ["Our DFT code calculated the response to a field and the vibrations at Γ by perturbation theory in revPBE+D3, for the relaxed crystal. The k-mesh may be coarse for the vibrations. It wasn't refined further, since a small error in their forces would change the static permittivity by under 4%."], "structure": {"origin_choice": 2, "cell": {"a": 3.939, "c": 7.952}, "sites": [["Bi", "2c", 0.25, 0.25, 0.1589], ["O", "2a", 0.75, 0.25, 0], ["Br", "2c", 0.25, 0.25, 0.6495]], "relaxed_in": "revPBE+D3", "starting_structure": "a measured one from the Crystallography Open Database"}, "values": {"electronic_permittivity": 6.83, "static_permittivity": 40.8, "refractive_index": 2.613, "birefringence": 0.351, "lowest_optical_vibration_at_Γ_in_cm⁻¹": 66, "highest_vibration_at_Γ_without_the_longitudinal_shift_in_cm⁻¹": 450, "highest_vibration_at_Γ_with_the_longitudinal_shift_in_cm⁻¹": 504}, "notes_on_the_results": {"notes": ["Electronic permittivity ε∞, with the ions held: 7.43 in the plane of a and b and 5.63 along c, with a mean of 6.83. Well below the gap and above the vibrations, the mean gives a refractive index of 2.613, and the birefringence is 0.351, with the lower index for a field along c.", "Born charges in e, as means over directions: Bi +4.96 (principal values +3.56, +5.66 and +5.66), O −3.09 (principal values −3.50, −3.50 and −2.29), Br −1.87 (principal values −2.17, −2.17 and −1.28).", "Static permittivity, with the ions free and the cell held: 55.6 in the plane of a and b and 11.2 along c, with a mean of 40.8. Of the 34.0 that the ions add to the mean, 26.5 comes from the vibration at 66 cm⁻¹ (kinetic energy 71% Br and 29% Bi) and 5.65 from that at 267 cm⁻¹ (94% O). The polar vibrations' mean frequency, weighted by what each adds and taken over inverse squares, is 74 cm⁻¹.", "Optical vibrations at Γ, without the longitudinal shift, in cm⁻¹: 66 (×2), 66* (×2), 99 (×2), 101*, 118, 162, 267* (×2), 373, 426 (×2), 450*. Those marked * are infrared-active. The lowest one's kinetic energy is 99% Bi, and the highest one's 95% O. With the field that a long polar wave brings, the highest frequency in any direction is 504 cm⁻¹."]}, "run_times": {"this_calculation": ["Our DFT code, revPBE+D3 DFPT Γ-point phonons, permittivity and Born charges with their ground state (6 atoms, 128 k-points, 128-point k-mesh for the density and further k-points of its own for the field's response): 17 s on 4 vCPUs (AMD EPYC)."]}}